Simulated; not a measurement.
{"formula": "Na2DyBiSe4", "space_group": "P2/m", "property": "effective masses", "method": {"name": "r²SCAN+rVV10 without spin–orbit coupling or phonons, as the bare bands' conductivity masses, averaged over each edge's carriers at 300 K", "program": "Our DFT code and BoltzTraP2 26.3.1", "known_error": "Without spin–orbit coupling, masses in compounds of Tl, Pb, Bi, Po or At can be far off, and in our tests on two lead chalcogenides were about four times the measured ones or more."}, "notes": ["A carrier's mass is the harmonic mean over directions.", "The distance to the next band is the least at one k-point, among the states within 0.1 eV of the edge.", "Spin–orbit coupling on its heavy atoms can change the masses markedly.", "Real 4f levels, which are left out, can lie within the gap, and then take the place of a band edge.", "Coordinates of k are in the reciprocal axes of the conventional cell.", "The remaining notes are on the crystal's structure and ground state.", "Dy is calculated as trivalent, with its 4f electrons held in the core, so their moment and levels are left out. Its PAW file is pslibrary's, regenerated with an added f projector that was set by agreement with VASP.", "Without spin–orbit coupling, the gap in r²SCAN+rVV10 of a compound of Pb, Bi or Po can be far wider than the real one, as it is in PbTe and Bi₂Te₃.", "With spin–orbit coupling a gap in r²SCAN+rVV10 is usually too narrow, so it needn't be nearer the real one than the gap without.", "The ground state's values with spin–orbit coupling are our DFT code's without it, plus the changes that VASP finds in r²SCAN, since our DFT code can't add it with our PAW files that hold 4f electrons in the core."], "caution": "The crystal's structure or ground state is in some doubt; see the notes after the results.", "values": {"electron_mass_mₑ": 0.32, "electron_masses_by_direction_mₑ": {"along b": 0.18, "along a": 0.38, "normal to the ab plane": 0.87}, "electron_density_of_states_mass_mₑ": 0.6, "effective_density_of_conduction_states_at_300_K_per_cm3": 1.2e+19, "conduction_bottom_at": "zone-boundary point k = (0, 0, 0.5)", "distance_to_the_next_conduction_band_eV": 0.56, "hole_mass_mₑ": 0.53, "hole_masses_by_direction_mₑ": {"at 9° from a": 0.25, "across that direction": 1.2}, "hole_density_of_states_mass_mₑ": 0.7, "effective_density_of_valence_states_at_300_K_per_cm3": 1.5e+19, "valence_top_at": "zone-boundary point k = (0, 0.5, 0)", "distance_to_the_next_valence_band_eV": 0.74}, "structure": {"cell": {"a": 7.207, "b": 4.139, "c": 7.302, "beta": 109.07}, "sites": [["Na", "1a", 0, 0, 0], ["Na", "1e", 0.5, 0.5, 0], ["Dy", "1f", 0, 0.5, 0.5], ["Bi", "1g", 0.5, 0, 0.5], ["Se", "2m", 0.2389, 0, 0.7341], ["Se", "2n", 0.2468, 0.5, 0.2607]], "relaxed_in": "r²SCAN+rVV10", "starting_structure": "a calculated one from the Alexandria database"}, "ground_state": {"method": "r²SCAN+rVV10", "program": "our DFT code", "energy_above_hull_meV_per_atom": 4, "magnetic_order_without_4f_moments": "none"}, "notes_on_the_results": {"notes": ["The remaining notes are on the crystal's structure and ground state.", "The ground state's band edges weren't searched for again with spin–orbit coupling, so its gap with that may be too wide."]}, "run_times": {"this_property": ["Our DFT code, r²SCAN+rVV10 single point with band energies, 2 runs (8 atoms, 48 k-points): 16 s (bands at 14 k-points) and 21 s (bands at 78 k-points) on 4 vCPUs (Intel Xeon).", "Our DFT code, r²SCAN+rVV10 single point with band energies, 4 runs (8 atoms, 48 k-points): from 14 s (bands at 254 k-points) to 20 s (bands at 320 k-points) on 16 vCPUs (Intel Xeon), summing to 65 s.", "BoltzTraP2, band interpolation and Boltzmann transport (8 atoms, 4 bands, 587 irreducible k-points): 23 s on 4 vCPUs (AMD EPYC).", "Together these used 21 vCPU-minutes."]}}